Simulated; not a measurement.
{"formula": "BaW2TeO9", "space_group": "P2_1", "property": "dielectric response", "method": {"name": "r²SCAN perturbation theory, at 0 K", "program": "dft", "known_error": "In our tests against measurements, in r²SCAN, electronic permittivities under 5, in transition metals' compounds, were typically 10% off (4 crystals), and static ones under 20 were 4% off (85, mostly measured at room temperature)."}, "notes": ["The indices and the reflectance, at normal incidence, hold well below the gap and above the vibrations, and the polarisability is by Clausius and Mossotti's relation. A single permittivity is a mean over directions, and the single index and the reflectance follow from the mean electronic permittivity. The principal indices are listed lowest first, and the birefringence is their spread.", "Tensors have x along a and y in the plane of a and b, and a Born tensor is that of the atom at its site's listed position, with a row for each direction of the field. An element's sites are numbered in the structure's order.", "The listed frequencies are harmonic, at Γ and transverse, with each degenerate set given once. Stability away from Γ wasn't calculated.", "The static permittivity is for a cell that keeps its shape, so it leaves out any part from a piezoelectric strain.", "The values leave out spin–orbit coupling.", "The remaining notes are on the crystal's structure and ground state.", "A real form can lie above another if it is made at high pressure or temperature. DFT can also misrank two forms, as r²SCAN puts rutile above anatase, and hcp Co above bcc.", "In a wide-gap oxide of Ti, V, Nb, Ta, Mo or W, the gap in r²SCAN is typically 0 to 15% below the measured edge of absorption, by our tests."], "caution": "Some of these results are doubtful; see the notes after them.", "structure": {"cell": {"a": 5.518, "b": 7.471, "c": 8.914, "beta": 90.38}, "sites": [["Ba", "2a", 0.2339, 0, 0.4372], ["W", "2a", 0.2797, 0.5201, 0.2638], ["W", "2a", 0.2777, 0.6985, 0.8243], ["Te", "2a", 0.1231, 0.2588, 0.9134], ["O", "2a", 0.0117, 0.144, 0.7037], ["O", "2a", 0.0399, 0.4813, 0.8289], ["O", "2a", 0.0494, 0.3413, 0.1254], ["O", "2a", 0.2074, 0.6779, 0.0564], ["O", "2a", 0.2123, 0.7195, 0.6314], ["O", "2a", 0.2692, 0.3719, 0.416], ["O", "2a", 0.4668, 0.9047, 0.8562], ["O", "2a", 0.4826, 0.0463, 0.1712], ["O", "2a", 0.478, 0.6844, 0.3334]], "relaxed_in": "r²SCAN", "starting_structure": "a measured one from the Crystallography Open Database"}, "values": {"static_permittivity": 19.1, "electronic_permittivity": 4.16, "ionic_permittivity": 14.9, "refractive_index": 2.04, "principal_refractive_indices": [1.983, 2.038, 2.097], "birefringence": 0.115, "reflectance_below_the_gap": 0.117, "electronic_polarisability_Å3_per_formula_unit": 22.5, "static_permittivity_tensor": [[22.4, 0, 3.1], [0, 21.0, 0], [3.1, 0, 13.9]], "electronic_permittivity_tensor": [[4.13, 0, 0.07], [0, 4.4, 0], [0.07, 0, 3.95]], "born_charges_e": [{"site": "Ba", "mean": 3.09, "tensor": [[2.63, -0.06, -0.12], [-0.03, 2.92, -0.22], [0.04, -0.5, 3.72]]}, {"site": "W1", "mean": 5.84, "tensor": [[6.71, -0.29, -0.01], [-1.21, 6.4, 0.57], [1.06, -0.07, 4.42]]}, {"site": "W2", "mean": 5.94, "tensor": [[6.19, 1.29, 0.25], [0.99, 6.86, 0.09], [-0.47, -0.28, 4.79]]}, {"site": "Te", "mean": 3.91, "tensor": [[2.92, 0.79, 0.42], [0.42, 4.45, 0.9], [-0.17, 0.38, 4.37]]}, {"site": "O1", "mean": -2.37, "tensor": [[-2.8, -1.06, -0.27], [-1.53, -2.12, -0.73], [-0.63, -0.49, -2.19]]}, {"site": "O2", "mean": -2.14, "tensor": [[-1.44, -1.17, 0.04], [-0.51, -3.63, 0.55], [-0.15, 0.54, -1.35]]}, {"site": "O3", "mean": -2.4, "tensor": [[-2.56, -1.06, -0.2], [-0.82, -2.27, -0.74], [0.35, -0.65, -2.37]]}, {"site": "O4", "mean": -2.12, "tensor": [[-1.86, 0.25, 0.14], [0.7, -1.67, 0.74], [0.39, 0.5, -2.83]]}, {"site": "O5", "mean": -1.81, "tensor": [[-1.11, -0.17, -0.58], [-0.13, -1.22, 0.43], [-0.47, 0.36, -3.09]]}, {"site": "O6", "mean": -1.77, "tensor": [[-1.06, 0.01, 0.07], [0.02, -2.16, 0.99], [0.02, 1.1, -2.1]]}, {"site": "O7", "mean": -2.61, "tensor": [[-3.43, -2.26, 0.47], [-2.12, -3.31, 0.35], [0.43, 0.32, -1.09]]}, {"site": "O8", "mean": -1.65, "tensor": [[-2.09, -0.71, 0.11], [-0.81, -1.99, 0.03], [0.16, -0.02, -0.87]]}, {"site": "O9", "mean": -1.92, "tensor": [[-2.1, -0.89, -0.31], [-0.67, -2.26, -0.58], [-0.57, -0.74, -1.41]]}], "infrared_active_frequencies_cm-1": [44, 49, 57, 62, 66, 71, 77, 88, 91, 95, 98, 99, 106, 117, 121, 131, 140, 140, 157, 172, 176, 180, 180, 191, 193, 194, 210, 214, 222, 228, 230, 247, 251, 268, 272, 293, 295, 321, 327, 341, 353, 356, 361, 373, 385, 391, 410, 411, 421, 428, 466, 470, 477, 484, 500, 521, 550, 585, 608, 618, 626, 643, 665, 723, 723, 747, 763, 841, 859, 875, 886, 932, 934, 939, 951], "permittivity_that_each_adds": [0.05, 2.31, 0.16, 0.01, 1.2, 0.13, 0.0, 0.87, 0.0, 0.54, 0.74, 0.11, 0.53, 0.0, 0.02, 0.33, 0.06, 0.2, 0.09, 0.1, 0.8, 0.2, 0.01, 0.13, 0.18, 1.33, 0.09, 0.0, 0.06, 0.36, 0.16, 0.41, 0.01, 0.57, 0.42, 0.06, 0.0, 0.09, 0.17, 0.29, 0.0, 0.02, 0.13, 0.0, 0.0, 0.07, 0.03, 0.01, 0.29, 0.04, 0.08, 0.06, 0.06, 0.12, 0.02, 0.02, 0.14, 0.31, 0.15, 0.04, 0.09, 0.05, 0.07, 0.04, 0.03, 0.0, 0.01, 0.1, 0.06, 0.0, 0.03, 0.03, 0.0, 0.02, 0.0], "other_optical_frequencies_cm-1": [], "highest_polar_longitudinal_frequency_cm-1": 954}, "ground_state": {"method": "r²SCAN", "program": "dft", "energy_above_hull_meV_per_atom": 8, "magnetic_order": "none"}, "notes_on_the_results": {"notes": ["The k-mesh may be coarse for the vibrations. It wasn't refined further, since a small error in their forces would change the static permittivity by under 4%.", "Of the 14.9 that the ions add to the mean permittivity, 2.31 comes from the vibration at 49 cm⁻¹ (kinetic energy 67% Ba, 16% O and 11% W), 1.33 from that at 194 cm⁻¹ (67% O and 26% W) and 1.20 from that at 66 cm⁻¹ (37% W, 26% Te, 22% Ba and 15% O). The polar vibrations' mean frequency, weighted by what each adds and taken over inverse squares, is 91 cm⁻¹.", "The lowest optical vibration's kinetic energy is 49% Ba, 25% W, 14% O and 11% Te, and the highest one's 95% O.", "The remaining notes are on the crystal's structure and ground state.", "The crystal lies 8 meV per atom above another structure of this formula, in space group Pnma."]}, "run_times": {"this_property": ["r²SCAN DFPT Γ-point phonons, permittivity and Born charges with their ground state (26 atoms, 24 k-points, further k-points of its own for the field's response): 88 s on 16 vCPUs (AMD EPYC)."]}}